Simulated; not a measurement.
{"formula": "La3Pt8Ag", "space_group": "R3m", "property": "Bader charges", "method": {"name": "r²SCAN, with Bader's analysis of the density", "program": "our DFT code", "known_error": "In our tests on over 100 crystals, our DFT code's and VASP's mean charges of an element differed by 0.01 e in the median, and by about 0.3 e at most, in perchlorates, where our DFT code's match a calculation with all the electrons."}, "notes": ["Sites are numbered by element in the order of the structure's list, and are given only where an element's atoms differ by 0.05 e or more.", "A Bader charge is not an oxidation state: in a salt it's usually smaller, and in an alloy it also counts how the atoms share the space.", "Our own script averages the atoms' charges, and gives any maximum of the density on a bond between two like atoms of a non-metal or metalloid to those atoms.", "Electrons between the atoms, as in an electride, count as an atom's unless the density has a maximum there.", "The values leave out spin–orbit coupling."], "values": {"mean_charges_e": {"La": 1.61, "Pt": -0.61, "Ag": 0.04}, "charges_of_unlike_sites_e": {"La1": 1.65, "La2": 1.6, "La3": 1.59, "Pt1": -0.52, "Pt2": -0.69, "Pt3": -0.62, "Pt4": -0.6}, "mean_basin_volumes_Å3": {"La": 19.2, "Pt": 19.5, "Ag": 18.6}}, "structure": {"cell": {"a": 5.466, "c": 26.9}, "sites": [["La", "3a", 0, 0, 0], ["La", "3a", 0, 0, 0.1296], ["La", "3a", 0, 0, 0.5167], ["Pt", "3a", 0, 0, 0.3187], ["Pt", "3a", 0, 0, 0.8192], ["Pt", "9b", 0.1671, 0.8329, 0.4023], ["Pt", "9b", 0.1679, 0.8321, 0.9026], ["Ag", "3a", 0, 0, 0.6371]], "relaxed_in": "r²SCAN", "starting_structure": "a calculated one from the Alexandria database"}, "ground_state": {"method": "r²SCAN", "program": "our DFT code", "energy_above_hull_meV_per_atom": 0, "magnetic_order": "none"}, "run_times": {"this_property": ["Our DFT code, r²SCAN single point with Bader charges (12 atoms, 500 k-points): 69 s on 4 vCPUs (AMD EPYC)."]}}